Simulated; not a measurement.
{"formula": "C16H12N2O5Pb", "space_group": "C2/c", "property": "surface energy and band edges", "of": {"face": "(0 2 1)", "termination": "H (out of PbOH2), with H (out of CH) at 0.44 Å, CH (out of C2H4) at 0.94 Å, C (out of C2O) at 1.25 Å, half a plane of C at 1.89 Å, CH at 2.08 Å, H at 2.29 Å, CO (out of C2O) at 2.52 Å, CH3 (out of C2H4) at 2.83 Å, C at 3.04 Å, CH at 3.15 Å, C (out of CH) at 3.38 Å, C2N at 3.55 Å, PbOH (out of PbOH2) at 3.81 Å and N at 4.08 Å beneath it as cut"}, "method": {"name": "r²SCAN+rVV10 on a slab, with HSE06 for the band edges that are marked so", "program": "dft", "known_error": "In our tests on ten faces, ionisation energies were on average 0.4 eV off in HSE06 and 0.8 in r²SCAN, and up to 1.1 and 1.7 too low (MgO), and seven faces' affinities 0.3 and 0.4 eV off on average, and up to 0.9 and 1.2; the surface energy is untested."}, "notes": ["Layers, chains or molecules can stay where the learned potential left them, with forces under the limit, so the outer atoms' moves are unsure.", "The cut isn't flat, but goes round some atoms.", "The cut breaks 1.6 Pb–O (2.64 Å) bonds per nm², for the two new faces together.", "The slab is bare and stoichiometric. A learned potential (PET-OMat) chose its cut and starting positions, from which r²SCAN+rVV10 relaxed it, with its middle held. A reconstruction may have been missed.", "The remaining notes are on the crystal's structure and ground state.", "The gap in r²SCAN+rVV10 is typically 20 to 30% too narrow, by our tests."], "structure": {"cell": {"a": 10.098, "b": 19.584, "c": 8.707, "beta": 118.17}, "sites": [["N", "8f", 0.0544, 0.1447, 0.4273], ["H", "8f", 0.0569, 0.378, 0.4133], ["H", "8f", 0.0742, 0.4764, 0.9114], ["H", "8f", 0.1307, 0.0945, 0.659], ["H", "8f", 0.1433, 0.3147, 0.6839], ["H", "8f", 0.1715, 0.3996, 0.9959], ["H", "8f", 0.1905, 0.2014, 0.8378], ["Pb", "4e", 0, 0.0347, 0.25], ["C", "8f", 0.0292, 0.2051, 0.3429], ["C", "8f", 0.0296, 0.3311, 0.3382], ["C", "8f", 0.0595, 0.2683, 0.4321], ["C", "8f", 0.1162, 0.4303, 0.8769], ["C", "8f", 0.1104, 0.1446, 0.5987], ["C", "8f", 0.1195, 0.2666, 0.6145], ["C", "8f", 0.1446, 0.2046, 0.6976], ["C", "8f", 0.2353, 0.4504, 0.8241], ["O", "4e", 0, 0.6094, 0.25], ["O", "8f", 0.1599, 0.0118, 0.0705], ["O", "8f", 0.2268, 0.4276, 0.6854]], "relaxed_in": "r²SCAN+rVV10", "starting_structure": "a measured one from the Crystallography Open Database", "slab": {"atoms": 216, "thickness_A": 18.1, "surface_cell": {"a": 10.1, "b": 12.48, "gamma": 85.7}}}, "values": {"surface_energy_J_per_m2": 0.16, "ionisation_energy_eV": 4.84, "electron_affinity_eV": 2.65, "ionisation_energy_hse06_eV": 5.47, "electron_affinity_hse06_eV": 2.26, "gap_at_face_eV": 2.19, "tensile_surface_stress_averaged_over_directions_N_per_m": 0.1, "outer_atoms_move_out_from_slab_middle_A": {"H": -0.03}}, "ground_state": {"method": "r²SCAN+rVV10", "program": "dft", "energy_above_hull_meV_per_atom": 200, "magnetic_order": "none"}, "notes_on_the_results": {"notes": ["The values leave out spin–orbit coupling, which takes the crystal's gap from 2.19 to 2.16 eV, and can move both band edges."]}, "run_times": {"this_property": ["The learned potential PET-OMat, first guess at the structure, which DFT may not use (72 atoms): 24 s on 4 vCPUs (AMD EPYC).", "The learned potential PET-OMat, screening and relaxations of candidate slabs, 4 runs: from 11 s (at most 128 atoms) to 14 min (at most 200 atoms, 6 faces) on 16 vCPUs, summing to 21 min.", "r²SCAN+rVV10 relaxation in a fixed cell, 4 runs (4 k-points, cell with vacuum): from 78 s (144 atoms, 11 steps) to 7.8 min (216 atoms, 11 steps) on 16 vCPUs (Intel Xeon), summing to 14 min.", "r²SCAN+rVV10 single point, 8 runs: from 12 s (72 atoms, 16 k-points) to 93 s (216 atoms, 4 k-points, cell with vacuum) on 16 vCPUs, summing to 5.9 min.", "r²SCAN+rVV10 single point with band energies, 4 runs: from 12 s (72 atoms, 20 k-points, bands at 1 k-point) to 2.4 min (216 atoms, 9 k-points, bands at 17 k-points, cell with vacuum) on 16 vCPUs, summing to 4.2 min.", "HSE06 single point with band energies (72 atoms, 12 k-points, bands at 3 k-points): 46 s on 32 vCPUs (AMD EPYC).", "HSE06 single point, 2 runs (144 atoms, cell with vacuum): 98 s (4 k-points) and 3.1 min (2 k-points) on 16 vCPUs.", "Together these used 14 vCPU-hours.", "These runs were for 2 cuts of its faces together."]}}